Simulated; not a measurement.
{"material": "amorphous Si₈₆La₁₄ oxynitride with 29% N", "family": "silicate, aluminate and oxynitride glasses", "design": {"Al": 0, "Mg": 0, "Sr": 0, "La": 14, "Y": 0, "Sc": 0, "Ta": 0, "Ti": 0, "nitrogen": 29}, "nominal_atomic_percent": {"Si": 32.02, "La": 5.21, "O": 44.56, "N": 18.2}, "method": "A learned potential (a NEP fitted to r²SCAN) cooled 16 melts of about 400 atoms from 4147 K at 7 K/ps in LAMMPS. Anions were kept from pairing in the melts, and any percentage of N in the name is of the anions. The densities and neighbours are the potential's, at 300 K, over the 16 that stayed amorphous. The mean coordination counts the anions around a cation, which lie within 3.2 Å of La and 2.1 Å of Si, or 0.1 Å more for nitrogen. The neighbours are counted in the same way. The rest are means over small cells, which the potential quenched faster. r²SCAN in the DFT code relaxed the atoms without spin, in a cell whose volume the potential had set, and HSE06 was run on the result. A gap lies between a cell's highest filled and lowest empty levels at Γ, so tail and defect states count. The formation energy is from the elements' crystals and O₂ and N₂ molecules, with no correction. The quench is many orders of magnitude faster than any real melt's, and the glass has no hydrogen or pores, so a deposited film may be denser or lighter. This composition may crystallise, unmix or lose nitrogen when it is really melted.", "check_against_measurements": {"summary": "This method's density was compared with 56 measurements on bulk silicate, aluminate and oxynitride glasses, of which 23 were new after the potential's last refit. It was 4% low on average and 11% low at worst, in the only glass with Ta, and a change between two glasses was off by 3.7% (root mean square). Only one glass had Ti, and every one with nitrogen also had Mg, Sr, Sc, Y or La. The number density is the same quantity over the known mean mass, so it has the same errors. No deposited film was compared, and nor was any gap, formation energy or coordination number.", "properties": {"density": {"bar": "met", "least_change_taken_as_resolved": "8%"}, "number density": {"bar": "met", "least_change_taken_as_resolved": "8%"}}}, "density_g_per_cm3": {"mean": 3.173, "standard_error": 0.01}, "atoms_per_nm3": {"mean": 73.725, "standard_error": 0.274}, "mean_coordination": {"mean": 4.396, "standard_error": 0.005}, "formation_energy_ev_per_atom": {"mean": -2.414, "standard_error": 0.009}, "r2scan_gap_ev": {"mean": 3.383, "standard_error": 0.197}, "hse06_gap_ev": {"mean": 4.632, "standard_error": 0.2}, "each_glass_density_g_per_cm3": [3.164, 3.168, 3.179, 3.222, 3.132, 3.191, 3.157, 3.096, 3.2, 3.152, 3.189, 3.28, 3.171, 3.154, 3.174, 3.131], "neighbours": {"La": {"O": {"number": 5.036, "distance_angstrom": 2.606}, "N": {"number": 1.751, "distance_angstrom": 2.646}}, "Si": {"O": {"number": 2.508, "distance_angstrom": 1.643}, "N": {"number": 1.499, "distance_angstrom": 1.728}}}, "small_cells": {"asked": 6, "relaxed": 6, "with_hse06": 6, "whose_relaxation_ended_early": 0, "with_crystalline_order": 0}, "run_times": ["a learned potential's quench at 7 K/ps in LAMMPS, 4 melts to a run, 4 runs (400 to 403 atoms): 3,298 to 3,952 s each on 4 vCPUs (Intel Xeon).", "a learned potential's quench of 6 small cells in LAMMPS (78 atoms): 252 s on 4 vCPUs (AMD EPYC).", "r²SCAN relaxation, 6 runs (78 to 80 atoms): 26 to 116 s each on 16 vCPUs (Intel Xeon).", "r²SCAN single point, 6 runs (78 to 80 atoms): 10 to 14 s each on 16 vCPUs (Intel Xeon).", "HSE06 single point, 6 runs (78 to 80 atoms): 22 to 34 s each on 16 vCPUs (Intel Xeon)."]}